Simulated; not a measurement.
{"formula": "Ca3InGa2", "space_group": "P4/mmm", "property": "orbital make-up of the electronic states", "method": {"name": "r²SCAN, with Löwdin's projections of the states", "program": "our DFT code", "known_error": "In our tests on 61 crystals, our DFT code and VASP agreed within 0.05 eV on a centre and 1 point on a share nine times in ten, but another choice of orbitals often changes a share by 10 to 60% of itself, and typically moves a centre by 0.1 eV, or by 0.3 for an early metal's d and 0.7 for a metal's p."}, "notes": ["Our DFT code projects the states on free atoms' orbitals, made orthogonal by Löwdin's method, and our own script averages over energy, so counts and shares are approximate.", "A shell's centre is the mean energy of the middle 80% of its filled states, over all its element's atoms, and its marks are the means around their 10% and 90% points. Its count includes its share of the bonds, so a formally empty shell has one too.", "Energies are from the Fermi level, and states are counted down to −17 eV. A shell may have gaps between its marks, so its centre is a mean and needn't be a level. Weight in a distant band can pull a mark far out, and the centre too.", "Densities of states are of both spins, and are converged to about 5%, except beside narrow peaks and in dips. Those at the Fermi level are averaged over about 0.1 eV, so beside a steep edge they take in its tail.", "The rest of the states lies in shells that aren't named, such as most elements' outer s, or in no orbital, as between the atoms. Most metals' empty p shells aren't projected on, so their neighbours' counts and shares take in part of that weight.", "The empty d shell of Ca is projected on for the shares, and not for the counts.", "The d shell of Ca is wide enough to take in part of the neighbours' states, so its weight at the Fermi level can be too high.", "These states are calculated without spin–orbit coupling, which would split In 5p."], "structure": {"cell": {"a": 3.706, "c": 11.167}, "sites": [["Ca", "1a", 0, 0, 0], ["Ca", "2g", 0, 0, 0.3187], ["In", "1d", 0.5, 0.5, 0.5], ["Ga", "2h", 0.5, 0.5, 0.1582]], "relaxed_in": "r²SCAN", "starting_structure": "a calculated one from the Alexandria database"}, "values": {"filled_shells": {"In 5s": {"electrons_per_atom": 1.5, "centre_eV": -5.28, "lower_mark_eV": -6.7, "upper_mark_eV": -2.4}, "In 5p": {"electrons_per_atom": 2.7, "centre_eV": -1.6, "lower_mark_eV": -4.6, "upper_mark_eV": -0.4}, "Ga 4s": {"electrons_per_atom": 1.6, "centre_eV": -5.87, "lower_mark_eV": -7.1, "upper_mark_eV": -3.1}, "Ga 4p": {"electrons_per_atom": 2.7, "centre_eV": -1.47, "lower_mark_eV": -4.0, "upper_mark_eV": -0.4}}, "states_at_the_fermi_level_per_eV_per_atom": 0.42, "mean_states_per_eV_per_atom_in_ranges_from_the_fermi_level": {"−1.5 to 0 eV": 0.6, "−0.3 to 0 eV": 0.45, "0 to 0.3 eV": 0.42, "0 to 1.5 eV": 0.44}, "shares_at_the_fermi_level_percent": {"Ga 4p": 38, "Ca 3d": 35, "In 5p": 19, "Ga 4s": 3, "In 5s": 2, "the rest": 4}, "states_at_the_fermi_level_per_eV_per_atom_of_its_element": {"Ca 3d": 0.29, "In 5s": 0.045, "In 5p": 0.47, "Ga 4s": 0.038, "Ga 4p": 0.47}}, "ground_state": {"method": "r²SCAN", "program": "our DFT code", "energy_above_hull_meV_per_atom": 42, "magnetic_order": "none"}, "notes_on_the_results": {"notes": ["Within 1.5 eV of the Fermi level the density of states, per eV and atom and averaged over about 0.1 eV, is highest (1.04) at the lower end of that range. Within 1.5 eV of the Fermi level it is lowest (0.39) at +0.65 eV."]}, "run_times": {"this_property": ["Our DFT code, r²SCAN single point with density of states, 2 runs (6 atoms, 400 k-points, 1,944-point k-mesh for the density of states): 21 s each on 4 vCPUs (AMD EPYC).", "Of these, the runs added for the analysis of the shells (methods run: r²SCAN) used 84 vCPU-seconds.", "Of these, the runs added for the analysis of the Fermi level (methods run: r²SCAN) used 84 vCPU-seconds.", "A calculation may also rest on runs that weren't added for it."]}}